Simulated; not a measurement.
{"formula": "C2H8Br2N2Zn", "space_group": "Ima2", "property": "refractive index and optical absorption", "method": {"name": "r²SCAN+rVV10 by independent particles, moved to HSE06's gap, without excitons, local fields, phonons or spin–orbit coupling", "program": "dft", "known_error": "In our tests on 54 crystals with direct gaps over 1.2 eV, it missed the refractive index measured below the gap by 3% on average, while Abbe numbers were about a quarter too high, and absorption near the edge was often only half the measured."}, "notes": ["Local fields would lower the index and the absorption most for light polarised perpendicular to its chains.", "The onsets rest on HSE06's gap, which is too narrow in such halides, and leave out excitons, which lower a real edge and so take back part of that error. In our tests on five, that gap lay from 1.5 eV under the measured edge of absorption to 0.3 above it.", "Coordinates of k are in the reciprocal axes of the conventional cell.", "The remaining notes are on the crystal's structure and ground state.", "The gap in r²SCAN+rVV10 is typically 20 to 30% too narrow, by our tests."], "values": {"refractive_index_at_long_wavelengths": 1.74, "electronic_permittivity": 3.01, "refractive_index_at_589_nm": 1.76, "refractive_index_at_589_nm_by_polarisation": {"along a": 1.73, "along b": 1.79, "along c": 1.76}, "birefringence_at_long_wavelengths": 0.054, "birefringence_at_589_nm": 0.058, "abbe_number": 42, "onset_of_direct_absorption_at_1_per_μm_eV": 5.71, "onset_above_band_gap_eV": 0.16, "onset_of_direct_absorption_at_10_per_μm_eV": 6.13, "direct_absorption_at_589_nm_per_μm": 0, "efficiency_of_an_ideal_solar_cell_0.5_μm_thick_by_direct_absorption_percent": 0.0}, "structure": {"cell": {"a": 19.025, "b": 7.13, "c": 9.848}, "sites": [["N", "8c", 0.0787, 0.1131, 0], ["N", "8c", 0.1678, 0.5864, 0.0394], ["H", "8c", 0.0438, 0.1081, 0.4896], ["H", "8c", 0.0663, 0.0953, 0.1001], ["H", "8c", 0.1077, 0.169, 0.3681], ["H", "8c", 0.1244, 0.0406, 0.9834], ["H", "8c", 0.1244, 0.6662, 0.0583], ["H", "8c", 0.1347, 0.1232, 0.6731], ["H", "8c", 0.1803, 0.6023, 0.939], ["H", "8c", 0.1974, 0.1965, 0.5535], ["Zn", "4a", 0, 0, 0.8855], ["Zn", "4b", 0.25, 0.68, 0.1544], ["C", "8c", 0.0926, 0.1854, 0.4745], ["C", "8c", 0.1502, 0.1117, 0.5665], ["Br", "4b", 0.25, -0.0048, 0.8642], ["Br", "4b", 0.25, 0.5027, 0.7292], ["Br", "8c", 0.046, 0.753, 0.2526]], "relaxed_in": "r²SCAN+rVV10", "starting_structure": "a measured one from the Crystallography Open Database"}, "ground_state": {"method": "r²SCAN+rVV10", "program": "dft", "energy_above_hull_meV_per_atom": 73, "magnetic_order": "none"}, "notes_on_the_results": {"notes": ["Every transition is moved up by 0.82 eV, which makes the least direct gap 5.57 eV, as in HSE06. That is also its band gap, to within 0.02 eV.", "The transition across r²SCAN+rVV10's least direct gap, at a point near k = (0, 0.21, 0), is weak: its Kane energy 2|p|²/m is 0.09 eV, as a mean over polarisations (0.00 along a, 0.01 along b and 0.25 along c). The first transition at that point whose mean Kane energy is 1 eV or more lies 0.43 eV higher.", "Some polarisation reaches 1 per μm at 5.61 eV, and at 5.88 eV all of them do, a spread of 0.27 eV. By axis, it is first reached at 5.88 eV along a, 5.81 eV along b and 5.61 eV along c.", "Up to 13 eV, the mean ε₂, smoothed, has peaks of 3.9 at 9.4 eV and 3.9 at 10.7 eV."]}, "run_times": {"this_property": ["HSE06 single point with band energies (60 atoms, 9 k-points, bands at 7 k-points): 89 s on 16 vCPUs (AMD EPYC).", "r²SCAN+rVV10 single point with independent-particle optics, 2 runs (60 atoms, 24 k-points): 45 s (1 k-point for the optics, 102 empty bands) and 4.3 min (155 empty bands) on 16 vCPUs (AMD EPYC).", "Together these used 1.8 vCPU-hours."]}}